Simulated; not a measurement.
{"formula": "Mg5Pd4Ga", "space_group": "P4/mmm", "property": "relaxed structure and formation energy", "method": {"name": "r²SCAN", "program": "dft", "known_error": "On alloys and other crystals with few anions or none in our tests, it missed measured formation enthalpies by 0.05 eV per atom and volumes by 1.5% on average. Its competing phases and elements may have used any of our builds. Put on one zero, their energies agreed within 0.13 meV per atom in nine of ten, but about one magnetic run in fifty ended in another state."}, "notes": ["A learned potential took the relaxation's first steps, and DFT finished it. No distortion of lower symmetry was looked for, except any that an order of spins or orbitals brings, so the crystal may be unstable against one.", "The hull is built from a list of measured and predicted phases of these elements, in the same method. Most of those were relaxed by a learned potential and then loosely by DFT, which in a few left the potential's cell as it was.", "In our tests the cohesive energies of 22 transition metals missed by 0.4 eV per atom on average, and a compound carries its elements' errors in proportion.", "The states at the Fermi level are averaged over about 0.1 eV.", "A label such as Mg1 counts that element's sites, in the structure's order.", "The formation energy is relative to hcp Mg, fcc Pd (ferromagnetic in r²SCAN, unlike the real metal; the moments lower that metal by about 10 meV per Pd atom) and α-Ga.", "Our list of phases has no other structure of this formula, so none was compared."], "values": {"formation_energy_eV_per_atom": -0.613, "energy_above_hull_meV_per_atom": 35, "cohesive_energy_eV_per_atom": 3.39, "band_gap_eV": 0.0, "states_at_fermi_level_per_eV_per_atom": 0.31, "unenhanced_sommerfeld_coefficient_mJ_per_K2_per_mol_of_atoms": 0.74, "density_g_per_cm3": 6.33, "volume_Å3_per_atom": 16.18, "magnetic_order": "none", "dimensions_of_bonding": 3, "is_polar": false, "nearest_neighbours_Å": {"Mg–Pd": 2.72, "Mg–Ga": 2.86}, "neighbours": {"Mg1": "8 Pd at 2.73 Å and 6 Mg (2 at 3.10 and 4 at 3.20 Å)", "Mg2": "8 Pd (4 at 2.74 and 4 at 2.75 Å) and 6 Mg (1 at 3.08, 1 at 3.10 and 4 at 3.20 Å)", "Mg3": "4 Pd at 2.72 Å, 4 Ga at 2.86 Å and 5 Mg (1 at 3.08 and 4 at 3.20 Å)", "Pd1": "8 Mg (4 at 2.73 and 4 at 2.74 Å) and 6 Pd (1 at 3.08, 1 at 3.12 and 4 at 3.20 Å)", "Pd2": "8 Mg (4 at 2.72 and 4 at 2.75 Å), 5 Pd (1 at 3.12 and 4 at 3.20 Å) and 1 Ga at 3.26 Å", "Ga": "8 Mg at 2.86 Å, 4 Ga at 3.20 Å and 2 Pd at 3.26 Å"}, "lowest_mixture_of_other_formulas": [{"formula": "Mg3Pd2Ga", "space_group": "Fd-3m", "share_of_atoms": 0.6, "formation_energy_eV_per_atom": -0.602, "structure_is_by_analogy": true}, {"formula": "MgPd", "space_group": "Pm-3m", "share_of_atoms": 0.4, "formation_energy_eV_per_atom": -0.717, "structure_is_from": "the Materials Project"}], "energy_above_that_mixture_meV_per_atom": 35}, "structure": {"cell": {"a": 3.195, "c": 15.846}, "sites": [["Mg", "1a", 0, 0, 0], ["Mg", "2g", 0, 0, 0.1953], ["Mg", "2g", 0, 0, 0.3894], ["Pd", "2h", 0.5, 0.5, 0.0972], ["Pd", "2h", 0.5, 0.5, 0.2942], ["Ga", "1d", 0.5, 0.5, 0.5]], "relaxed_in": "r²SCAN", "before_relaxation": {"source": "a calculated one from the Alexandria database", "space_group": "P4/mmm", "cell": {"a": 3.251, "c": 15.709}, "sites": [["Mg", "1a", 0, 0, 0], ["Mg", "2g", 0, 0, 0.1958], ["Mg", "2g", 0, 0, 0.3901], ["Pd", "2h", 0.5, 0.5, 0.0978], ["Pd", "2h", 0.5, 0.5, 0.2956], ["Ga", "1d", 0.5, 0.5, 0.5]]}}, "notes_on_the_results": {"notes": ["The relaxed crystal is itself among the listed phases, one from Alexandria.", "No lower state came from starting with parallel spins."]}, "run_times": {"relaxation_and_ground_state": ["The learned potential PET-MAD, first guess at the structure, which DFT may not use (10 atoms): 9 s on 4 vCPUs (Intel Xeon).", "r²SCAN single point, 5 runs (10 atoms): from 6 s (50 k-points, spin-polarised) to 17 s (512 k-points) on 4 vCPUs (AMD EPYC), summing to 64 s.", "r²SCAN relaxation (10 atoms, 256 k-points, 4 steps): 8 s on 16 vCPUs (AMD EPYC).", "r²SCAN single point with band energies (10 atoms, 288 k-points, bands at 162 k-points): 7 s on 16 vCPUs (AMD EPYC).", "Together these used 8.9 vCPU-minutes."]}}